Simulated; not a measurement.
{"formula": "GaAs", "crystal": "GaAs", "space_group": "F-43m", "property": "how much a point defect lowers the lattice thermal conductivity", "of": {"defect": "Mn on Ga's site", "site": "4a (0, 0, 0)", "charge": -1, "unpaired_electrons": 5, "guest's_distance_from_that_site_in_r²SCAN_Å": 0.0, "masses_amu": {"Mn": 54.9, "Ga": 69.7}, "1e20_per_cm3_as_percent_of_the_atoms": 0.23}, "series": ["Defects on Ga's site in GaAs, at a charge of −1, as scatterers of heat", "Mn on Ga's site in GaAs, at each charge, as a scatterer of heat", "Mn on Ga's site in different crystals, at a charge of −1, as a scatterer of heat"], "method": {"programs": "VASP 6.6.1 for the forces, phono3py 4.13 for three-phonon scattering and the Boltzmann equation, FourPhonon 1.3 for four-phonon scattering, and our own scripts for the sum over the three lowest branches, isotope scattering (by Tamura's formula), relaxations, force constants and T-matrix", "steps": ["The defect's spin and starting structure were taken from a separate search of ours in VASP, among several structures. By that search's energies in r²SCAN, set against HSE06's band edges, this is its stable charge for Fermi levels from 0.24 to 1.36 eV above the valence-band top, in a gap of 1.36 eV.", "It was relaxed in r²SCAN in supercells of 64 and 216 sites, and from r²SCAN's structure in HSE06 and in PBEsol in 64, each at that method's own lattice constants, in a uniform background charge, with its spin held. Since one k-point can distort a defect in the small supercell, r²SCAN relaxed it there with 4 symmetric ones, and the force that one alone then leaves was taken out of the other two methods' relaxations. Its distances and stretching constants are given for the large supercell in r²SCAN, and for the small one in the other two. ", "In each of those, force constants were calculated for the guest and its first neighbours, and for any far-moved or spin-bearing atoms and their neighbours, by moves of ±0.02 Å, with symmetry used for equivalent atoms. In r²SCAN's small supercell that was done for the nearest 17 atoms, out to about the second neighbours, and every method takes the outer ones' part from there. HSE06 and PBEsol take the change from the small supercell to the large one from r²SCAN. Further out, to about 11 Å, the change in the force constants comes from the defect's strain and the pure crystal's third-order constants.", "Each phonon's rate of scattering is the T-matrix's, which holds to all orders for one defect in an endless crystal (after Mingo and others, 2010). It's averaged over the defect's orientations, multiplied by the concentration, and added to the phonon's other rates. A rate that is given for a frequency is a weighted mean over the phonons within about 12% of it, each scaled to it as the fourth power (or within about 20% and as the square, for the pure crystal's). So near a sharp resonance it can be far from the rate at that very frequency. Mass and bonds interfere, so their separate parts don't add up to the whole. A resonance here is a frequency at which one scattering channel's phase shift rises through an odd multiple of π/2, where that channel scatters as strongly as it can. It may be sharp or very broad, and is counted only if the shift goes on by at least 0.1π before it falls back. The shifts are found with the crystal's spectrum smoothed over about 0.2% of its highest frequency, so a resonance that needs a sharper feature of that spectrum, such as a flat band's edge, isn't counted. In 200 tests on coarser grids of frequencies and wavevectors, 96% gave the same result within 3%. In the others the lowest resonance moved by up to 60%, or was found on only one grid.", "The pure crystal was relaxed in each method, at 0 K and with no thermal expansion. HSE06's was relaxed in r²SCAN with the hybrid's change in the forces and stress added, as found in a supercell of 64 atoms.", "Its harmonic force constants come from moving each atom by ±0.02 Å, in r²SCAN in a supercell of 216 atoms. HSE06's and PBEsol's are those, plus the method's own difference from r²SCAN in 64 atoms. Each supercell has one k-point, away from Γ, and a cutoff of 420 eV. The host's Ga has its d shell in the PAW core. The dipoles' long-range part has VASP's Born charges in PBEsol, and the electronic permittivity in r²SCAN from our DFT code. It's multiplied by 1.01 in HSE06 and 0.88 in PBEsol, as fitted to their distant force constants.", "Its third- and fourth-order constants were fitted to the forces in small, randomly shaken supercells, in r²SCAN and in PBEsol. HSE06 has no fit of its own. It takes r²SCAN's, with the third order multiplied by 1.03, the ratio of the two methods' cubic forces in one shaken supercell.", "The conductivity is the lattice's alone, with three-phonon, four-phonon and natural isotope scattering, and is a mean over directions unless one is named. Relaxation times were summed over a mesh of 29,791 wavevectors, except in the three lowest branches, which our own script summed over 6,000 distinct ones that crowd towards Γ. There the three- and four-phonon rates are interpolated, with the three-phonon ones near Γ calculated on meshes two and four times as fine. For longer waves than were calculated, both are taken to fall as the square of the frequency. What the full solution of the Boltzmann equation adds to the relaxation times' result was taken from a mesh of 9,261 wavevectors, and the tunnelling between branches was added."], "known_error": "This method missed our pass mark against measurements at 300 K. For 11 impurities that give few free carriers, r²SCAN's added thermal resistivity is typically off by a factor of 1.6, either way, where the mark was 1.5. The worst three are off by 2.5 to 3, and the conductivity itself typically by 22%. Of 21 pairs of their samples that differ clearly, 15 are in the right order. A twelfth impurity gave no result. It's much worse for dopants that give free carriers. For five in Si, 3C-SiC and GaN, the measured added resistivity is typically four times r²SCAN's, and can be far more, probably because the carriers' own scattering is left out. So these values aren't those of a crystal with that many free carriers. The change in the force constants is cut off beyond the nearest atoms, in every method alike. Against r²SCAN's own forces for a frozen sound wave, on ten dopants, that put the bonds' part of the scattering off by about 10% in the middle of the acoustic band, and by a typical factor of 1.5 (2.7 at worst) at the lowest frequencies tested, either way. Against published calculations of 12 defects, r²SCAN's added resistivity is within 40% for nine. For three shallow dopants it's about two to four times smaller than theirs, which we haven't explained."}, "results": {"r²SCAN": {"mean_conductivity_at_300_K_without_free_carriers_W_per_m_K": {"pure": 43.2, "1e17 per cm³": 43.1, "1e18 per cm³": 43.0, "1e19 per cm³": 41.4, "1e20 per cm³": 32.4, "1e21 per cm³": 16.7}, "defects_per_cm3_that_lower_it_by": {"a tenth": 2.8e+19, "half": 4.7e+20}, "with_1e20_defects_per_cm3": {"fall_at_300_K_percent": 25, "added_thermal_resistivity_at_300_K_m_K_per_kW": 7.7, "conductivity_at_300_K_with_part_of_the_scattering_W_per_m_K": {"the change of mass alone": 42.2, "the change of the bonds alone": 31.6}, "other_conductivities_W_per_m_K": {"at 200 K": {"pure": 70.5, "with_defects": 47.1}, "at 400 K": {"pure": 30.7, "with_defects": 24.6}, "at 600 K": {"pure": 19.0, "with_defects": 16.4}, "with boundaries that limit free paths to 20 nm, at 300 K": {"pure": 7.19, "with_defects": 6.32}, "with boundaries that limit free paths to 100 nm, at 300 K": {"pure": 16.6, "with_defects": 13.0}, "with boundaries that limit free paths to 1000 nm, at 300 K": {"pure": 31.2, "with_defects": 22.8}}, "below_which_half_of_the_heat_is_carried_by_relaxation_times_at_300_K": {"frequency_THz": {"pure": 1.8}, "free_path_nm": {"pure": 190}}, "mean_scattering_rates_of_phonons_at_300_K_per_ns": {"0.5 THz": {"by_the_defects": 0.023, "by_their_mass_alone": 0.00049, "by_their_bonds_alone": 0.022, "in_the_pure_crystal": 2.2}, "1 THz": {"by_the_defects": 0.45, "by_their_mass_alone": 0.0095, "by_their_bonds_alone": 0.46, "in_the_pure_crystal": 4.8}, "1.5 THz": {"by_the_defects": 4.5, "by_their_mass_alone": 0.071, "by_their_bonds_alone": 5.0, "in_the_pure_crystal": 9.0}, "2 THz": {"by_the_defects": 31, "by_their_mass_alone": 0.53, "by_their_bonds_alone": 42, "in_the_pure_crystal": 30}, "3 THz": {"by_the_defects": 26, "by_their_mass_alone": 2.4, "by_their_bonds_alone": 30, "in_the_pure_crystal": 49}, "4 THz": {"by_the_defects": 2.5, "by_their_mass_alone": 0.37, "by_their_bonds_alone": 2.3, "in_the_pure_crystal": 85}}}, "lowest_resonance": "none up to 4.7 THz, below which over 90% of the pure crystal's heat is carried", "the_guest's_neighbours": [{"to": "4 As", "distance_Å": 2.49, "stretching_constant_eV_per_Å2": 5.6}], "Ga's_neighbours_in_the_pure_crystal": [{"to": "4 As", "distance_Å": 2.46, "stretching_constant_eV_per_Å2": 5.9}], "principal_stiffnesses_against_moving_that_atom_alone_eV_per_Å2": {"Mn": [8.2, 8.2, 8.2], "Ga in the pure crystal": [9.6, 9.6, 9.6]}}, "HSE06": {"mean_conductivity_at_300_K_without_free_carriers_W_per_m_K": {"pure": 46.9, "1e17 per cm³": 46.9, "1e18 per cm³": 46.6, "1e19 per cm³": 44.5, "1e20 per cm³": 33.6, "1e21 per cm³": 17.1}, "defects_per_cm3_that_lower_it_by": {"a tenth": 2.1e+19, "half": 3.9e+20}, "with_1e20_defects_per_cm3": {"fall_at_300_K_percent": 28, "added_thermal_resistivity_at_300_K_m_K_per_kW": 8.4, "conductivity_at_300_K_with_part_of_the_scattering_W_per_m_K": {"the change of mass alone": 45.8, "the change of the bonds alone": 32.6}, "other_conductivities_W_per_m_K": {"at 200 K": {"pure": 76.5, "with_defects": 48.6}, "at 400 K": {"pure": 33.4, "with_defects": 25.7}, "at 600 K": {"pure": 20.8, "with_defects": 17.4}, "with boundaries that limit free paths to 20 nm, at 300 K": {"pure": 7.42, "with_defects": 6.4}, "with boundaries that limit free paths to 100 nm, at 300 K": {"pure": 17.3, "with_defects": 13.2}, "with boundaries that limit free paths to 1000 nm, at 300 K": {"pure": 33.3, "with_defects": 23.2}}, "below_which_half_of_the_heat_is_carried_by_relaxation_times_at_300_K": {"frequency_THz": {"pure": 1.8}, "free_path_nm": {"pure": 220}}, "mean_scattering_rates_of_phonons_at_300_K_per_ns": {"0.5 THz": {"by_the_defects": 0.025, "by_their_mass_alone": 0.00047, "by_their_bonds_alone": 0.025, "in_the_pure_crystal": 1.9}, "1 THz": {"by_the_defects": 0.5, "by_their_mass_alone": 0.0089, "by_their_bonds_alone": 0.52, "in_the_pure_crystal": 4.4}, "1.5 THz": {"by_the_defects": 5.1, "by_their_mass_alone": 0.065, "by_their_bonds_alone": 5.9, "in_the_pure_crystal": 7.9}, "2 THz": {"by_the_defects": 46, "by_their_mass_alone": 0.48, "by_their_bonds_alone": 62, "in_the_pure_crystal": 27}, "3 THz": {"by_the_defects": 28, "by_their_mass_alone": 2.4, "by_their_bonds_alone": 32, "in_the_pure_crystal": 50}, "4 THz": {"by_the_defects": 2.3, "by_their_mass_alone": 0.36, "by_their_bonds_alone": 2.1, "in_the_pure_crystal": 70}}}, "lowest_resonance": "none up to 4.8 THz, below which over 90% of the pure crystal's heat is carried", "the_guest's_neighbours": [{"to": "4 As", "distance_Å": 2.51, "stretching_constant_eV_per_Å2": 5.7}], "Ga's_neighbours_in_the_pure_crystal": [{"to": "4 As", "distance_Å": 2.45, "stretching_constant_eV_per_Å2": 6.1}], "principal_stiffnesses_against_moving_that_atom_alone_eV_per_Å2": {"Mn": [8.2, 8.2, 8.2], "Ga in the pure crystal": [10.0, 10.0, 10.0]}}, "PBEsol": {"mean_conductivity_at_300_K_without_free_carriers_W_per_m_K": {"pure": 36.9, "1e17 per cm³": 36.9, "1e18 per cm³": 36.7, "1e19 per cm³": 34.9, "1e20 per cm³": 26.7, "1e21 per cm³": 14.4}, "defects_per_cm3_that_lower_it_by": {"a tenth": 2.1e+19, "half": 4.5e+20}, "with_1e20_defects_per_cm3": {"fall_at_300_K_percent": 28, "added_thermal_resistivity_at_300_K_m_K_per_kW": 10, "conductivity_at_300_K_with_part_of_the_scattering_W_per_m_K": {"the change of mass alone": 36.3, "the change of the bonds alone": 26.3}, "other_conductivities_W_per_m_K": {"at 200 K": {"pure": 61.0, "with_defects": 39.2}, "at 400 K": {"pure": 26.2, "with_defects": 20.3}, "at 600 K": {"pure": 16.1, "with_defects": 13.5}, "with boundaries that limit free paths to 20 nm, at 300 K": {"pure": 6.14, "with_defects": 5.33}, "with boundaries that limit free paths to 100 nm, at 300 K": {"pure": 13.6, "with_defects": 10.4}, "with boundaries that limit free paths to 1000 nm, at 300 K": {"pure": 25.8, "with_defects": 18.1}}, "below_which_half_of_the_heat_is_carried_by_relaxation_times_at_300_K": {"frequency_THz": {"pure": 1.6}, "free_path_nm": {"pure": 250}}, "mean_scattering_rates_of_phonons_at_300_K_per_ns": {"0.5 THz": {"by_the_defects": 0.038, "by_their_mass_alone": 0.00061, "by_their_bonds_alone": 0.038, "in_the_pure_crystal": 1.9}, "1 THz": {"by_the_defects": 0.88, "by_their_mass_alone": 0.012, "by_their_bonds_alone": 0.9, "in_the_pure_crystal": 5.0}, "1.5 THz": {"by_the_defects": 13, "by_their_mass_alone": 0.11, "by_their_bonds_alone": 15, "in_the_pure_crystal": 11}, "2 THz": {"by_the_defects": 47, "by_their_mass_alone": 0.89, "by_their_bonds_alone": 53, "in_the_pure_crystal": 44}, "3 THz": {"by_the_defects": 35, "by_their_mass_alone": 2.7, "by_their_bonds_alone": 38, "in_the_pure_crystal": 70}, "4 THz": {"by_the_defects": 3.9, "by_their_mass_alone": 0.4, "by_their_bonds_alone": 3.7, "in_the_pure_crystal": 130}}}, "lowest_resonance": "none up to 4.3 THz, below which over 90% of the pure crystal's heat is carried", "the_guest's_neighbours": [{"to": "4 As", "distance_Å": 2.44, "stretching_constant_eV_per_Å2": 5.8}], "Ga's_neighbours_in_the_pure_crystal": [{"to": "4 As", "distance_Å": 2.46, "stretching_constant_eV_per_Å2": 5.9}], "principal_stiffnesses_against_moving_that_atom_alone_eV_per_Å2": {"Mn": [8.3, 8.3, 8.3], "Ga in the pure crystal": [9.3, 9.3, 9.3]}}}, "agreement": "At 300 K, 1e20 of these defects per cm³ lower the mean conductivity by 25% in r²SCAN, 28% in HSE06 and 28% in PBEsol. So the methods roughly agree on the added resistivity, whose largest value is 1.34 times the smallest. Beside that of the Ga that it replaces, the guest's mean stiffness is 15% lower in r²SCAN, 18% lower in HSE06 and 11% lower in PBEsol. In every method the change of the bonds alone scatters more than that of mass. None of them has a resonance in the range that was searched.", "structure": {"host": {"cell_in_Å": {"r²SCAN": {"a": 5.672}, "HSE06": {"a": 5.667}, "PBEsol": {"a": 5.683}}, "sites_in_r²SCAN": [["Ga", "4a", 0.0, 0.0, 0.0], ["As", "4c", 0.25, 0.25, 0.25]], "starting_structure": "a measured one from the Crystallography Open Database"}, "the_guest's_place_in_r²SCAN_as_fractions_of_the_cell": [0.0, 0.0, 0.0], "nearby_atoms_in_r²SCAN_in_Å_from_the_guest_with_x_along_a_and_y_in_the_plane_of_a_and_b": [["Mn", 0.0, 0.0, 0.0], ["As", 1.44, 1.44, 1.44], ["As", -1.44, -1.44, 1.44], ["As", -1.44, 1.44, -1.44], ["As", 1.44, -1.44, -1.44], ["Ga", 2.84, 2.84, 0.03], ["Ga", -2.84, -2.84, 0.03], ["Ga", -2.84, 0.03, -2.84], ["Ga", -0.03, 2.84, -2.84], ["Ga", 2.84, 0.03, 2.84], ["Ga", -0.03, -2.84, 2.84], ["Ga", 2.84, -2.84, -0.03], ["Ga", 0.03, -2.84, -2.84], ["Ga", 2.84, -0.03, -2.84], ["Ga", -2.84, 2.84, -0.03], ["Ga", -2.84, -0.03, 2.84], ["Ga", 0.03, 2.84, 2.84]]}, "notes": {"on all the methods": ["These values are for this defect alone, spread at random, with no clusters or precipitates. The higher concentrations may be far more than the crystal can dissolve.", "A charged defect comes with free carriers or with other defects that balance its charge, and their own scattering is left out, as is any heat that carriers conduct. For a shallow dopant, the free carriers can scatter more than the dopant does.", "The charge's pull on the ions is included only within the supercell. In 16 tests in r²SCAN, carrying it on to 11 Å by Coulomb's law typically raised the added resistivity by about 10% (from −4 to +21%), so it's probably a little low here, unless other charges screen that pull. The rates at the lowest frequencies typically rose by half, and at most nearly threefold, while some others fell. In 56 more tests it moved the lowest resonance by over 10% in about a tenth, and at most by a factor of two.", "Scattering by the defect's spin, or by its hopping between equivalent distortions, is left out.", "Spin–orbit coupling is left out.", "In r²SCAN, the added resistivity at 1e20 per cm³ changes by 0.91% without the finest mesh of wavevectors, by relaxation times, and by 11% if the second neighbours' own force constants come from the strain alone.", "The pure crystal's own force constants and scattering rates were calculated once beforehand, in 113 core-hours, which the runs below leave out.", "VASP prints its BRMIX warning once in a charged cell's first, rough run, since that starts from neutral atoms' density. That one is harmless."], "on r²SCAN": ["Left free, it lost some of the symmetry of r²SCAN's structure in the small supercell, but gained under 1 meV by that. The single k-point lacks that symmetry too and is the likely cause, so it was relaxed again with the symmetry held, and that is the structure used."], "on PBEsol": ["Left free, it lost some of the symmetry of r²SCAN's structure in the small supercell, but gained under 1 meV by that. The single k-point lacks that symmetry too and is the likely cause, so it was relaxed again with the symmetry held, and that is the structure used."]}, "run_times": ["r²SCAN relaxation in VASP, 4 runs (64 to 216 atoms): 1,092 to 5,919 s each on 32 vCPUs (AMD EPYC).", "r²SCAN relaxation in VASP (64 atoms): 587 s on 16 vCPUs (Intel Xeon).", "r²SCAN force constants in VASP (64 atoms): 1,158 s on 16 vCPUs (Intel Xeon).", "the change in the force constants, and the supercell's stability, 4 runs: 1 to 2 s each on 4 vCPUs (AMD EPYC, Intel Xeon).", "r²SCAN force constants in VASP, 2 runs (216 atoms): 3,323 to 3,968 s each on 32 vCPUs (AMD EPYC, Intel Xeon).", "the T-matrix, and the Boltzmann equation in phono3py, 3 runs: 345 to 373 s each on 16 vCPUs (AMD EPYC).", "the scattering's phase shifts, for any resonances, 3 runs: 89 to 151 s each on 16 vCPUs (AMD EPYC).", "HSE06 relaxation in VASP (64 atoms): 1,186 s on 16 vCPUs (AMD EPYC).", "HSE06 single point, with the orbitals' phases, in VASP (64 atoms): 734 s on 16 vCPUs (AMD EPYC).", "HSE06 force constants in VASP, 2 runs (64 atoms): 1,625 to 1,741 s each on 16 vCPUs (AMD EPYC, Intel Xeon).", "PBEsol relaxation in VASP, 2 runs (64 atoms): 216 to 257 s each on 16 vCPUs (AMD EPYC).", "PBEsol force constants in VASP (64 atoms): 380 s on 16 vCPUs (Intel Xeon)."]}